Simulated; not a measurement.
{"formula": "Y3Mg3PtAl2", "space_group": "P-62m", "property": "orbital make-up of the electronic states", "method": {"name": "r²SCAN, with Löwdin's projections of the states", "program": "our DFT code", "known_error": "In our tests on 61 crystals, our DFT code and VASP agreed within 0.05 eV on a centre and 1 point on a share nine times in ten, but another choice of orbitals often changes a share by 10 to 60% of itself, and typically moves a centre by 0.1 eV, or by 0.3 for an early metal's d and 0.7 for a metal's p."}, "notes": ["Our DFT code projects the states on free atoms' orbitals, made orthogonal by Löwdin's method, and our own script averages over energy, so counts and shares are approximate.", "A shell's centre is the mean energy of the middle 80% of its filled states, over all its element's atoms, and its marks are the means around their 10% and 90% points. Its count includes its share of the bonds, so a formally empty shell has one too.", "Energies are from the Fermi level, and states are counted down to −12 eV, or −17 for Y 4d and Al 3p. A shell may have gaps between its marks, so its centre is a mean and needn't be a level. Weight in a distant band can pull a mark far out, and the centre too.", "Densities of states are of both spins, and are converged to about 5%, except beside narrow peaks and in dips. Those at the Fermi level are averaged over about 0.1 eV, so beside a steep edge they take in its tail.", "The rest of the states lies in shells that aren't named, such as most elements' outer s, or in no orbital, as between the atoms. Most metals' empty p shells aren't projected on, so their neighbours' counts and shares take in part of that weight.", "The d shell of Y is wide enough to take in part of the neighbours' states, so its weight in the filled states and at the Fermi level can be too high.", "These states are calculated without spin–orbit coupling, which would split Pt 5d."], "values": {"filled_shells": {"Y 4d": {"electrons_per_atom": 2.2, "centre_eV": -1.49, "lower_mark_eV": -4.3, "upper_mark_eV": -0.2}, "Pt 5d": {"electrons_per_atom": 9.3, "centre_eV": -3.17, "lower_mark_eV": -3.7, "upper_mark_eV": -2.3}, "Al 3p": {"electrons_per_atom": 2.9, "centre_eV": -1.4, "lower_mark_eV": -3.6, "upper_mark_eV": -0.3}}, "states_at_the_fermi_level_per_eV_per_atom": 0.62, "mean_states_per_eV_per_atom_in_ranges_from_the_fermi_level": {"−1.5 to 0 eV": 0.7, "−0.3 to 0 eV": 1.01, "0 to 0.3 eV": 0.46, "0 to 1.5 eV": 0.45}, "shares_at_the_fermi_level_percent": {"Y 4d": 53, "Al 3p": 22, "Pt 5d": 3, "the rest": 22}, "states_at_the_fermi_level_per_eV_per_atom_of_its_element": {"Y 4d": 1.0, "Pt 5d": 0.15, "Al 3p": 0.62}}, "structure": {"cell": {"a": 7.388, "c": 4.367}, "sites": [["Y", "3f", 0.4062, 0, 0], ["Mg", "3g", 0.7645, 0, 0.5], ["Pt", "1a", 0, 0, 0], ["Al", "2d", "1/3", "2/3", 0.5]], "relaxed_in": "r²SCAN", "starting_structure": "a calculated one from the Open Quantum Materials Database"}, "ground_state": {"method": "r²SCAN", "program": "our DFT code", "energy_above_hull_meV_per_atom": 10, "magnetic_order": "none"}, "notes_on_the_results": {"notes": ["Within 1.5 eV of the Fermi level the density of states, per eV and atom and averaged over about 0.1 eV, is highest (1.17) at −0.30 eV. It stays above half of that from −0.62 to +0.03 eV. Within 1.5 eV of the Fermi level it is lowest (0.33) at +1.00 eV."]}, "run_times": {"this_property": ["Our DFT code, r²SCAN single point with density of states (9 atoms, 288 k-points, 1,815-point k-mesh for the density of states): 17 s on 16 vCPUs (AMD EPYC)."]}}